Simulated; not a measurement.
{"formula": "Sc", "space_group": "P6_3/mmc", "property": "the elastic constants, and the bulk, shear and Young's moduli", "method": {"name": "small strains, starting from the crystal as relaxed in rVV10", "program": "VASP 6.6.1", "run_in": "rVV10", "as_run": ["VASP strained the relaxed crystal, in rVV10."], "in_general": "The cell is strained slightly along each independent direction, its atoms are relaxed, and the elastic constants are read from the stresses, in the ground state's own method and magnetic order. The moduli are Hill's means for a dense polycrystal at 0 K. They say how a perfect crystal gives at first, and nothing of when it yields or breaks. Our DFT code, VASP or ABINIT gives the forces and stresses, and our own scripts fit the constants to them. Outside our DFT code they also relax the atoms, and they correct VASP's stress for its cutoff."}, "notes": ["VASP strained the relaxed crystal, in rVV10."], "structure": {"cell": {"a": 3.306, "c": 5.139}, "sites": [["Sc", "2c", "1/3", "2/3", 0.25]], "relaxed_in": "rVV10", "starting_structure": "a measured one from the Crystallography Open Database"}, "values": {"bulk_modulus_in_GPa": 57, "shear_modulus_in_GPa": 33, "Young's_modulus_in_GPa": 83}, "notes_on_the_results": {"notes": ["Elastic constants in GPa (atoms relaxed under strains of about 2%, x along a and y in the plane of a and b): C₁₁ = 104, C₁₂ = 39.9, C₁₃ = 30.0, C₃₃ = 105, C₄₄ = 30.7.", "A polycrystal, by Hill's mean: bulk modulus 57.0 GPa, shear modulus 32.8 GPa, Young's modulus 82.6 GPa, Poisson's ratio 0.26."]}, "run_times": {"this_calculation": ["The learned potential PET-OMat, finite-difference Hessian to precondition DFT's relaxation, 4 runs (2 atoms): 1 to 10 s each on 4 vCPUs (AMD EPYC), summing to 21 s.", "VASP, rVV10 relaxation in a fixed cell for the elastic constants, 4 runs (2 atoms, 10,000 k-points): from 77 s (1 step) to 12 min (3 steps) on 16 vCPUs, summing to 26 min.", "Together these used 7.0 vCPU-hours."]}}